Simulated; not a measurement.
{"formula": "YbGa2", "space_group": "P6/mmm", "property": "plasma frequency and Fermi velocity", "method": {"name": "r²SCAN", "program": "The DFT code and BoltzTraP2 26.3.1", "known_error": "In our tests on 28 metals, its plasma frequencies missed the measured ones by 13% in the median and were mostly too high, most of all in the magnets Fe and FeSn, at 1.7 and 2.6 times the measured."}, "notes": ["BoltzTraP2 interpolated the bands from 243 irreducible k-points. The sums over the Fermi surface are at 300 K, without spin–orbit coupling. The plasma frequency is Drude's, unscreened. All electrons are taken to have one mean free path λ, which isn't calculated. Correlations that make electrons heavier are left out.", "The remaining notes are on the crystal's structure and ground state.", "A real form can lie above another if it is made at high pressure or temperature. DFT can also misrank two forms, as r²SCAN puts rutile above anatase, and hcp Co above bcc.", "r²SCAN binds trivalent Yb too weakly, by about 0.6 eV for each Yb atom beyond its usual error, and divalent YbCl₂ by 0.4, in our tests against measurement. It also puts Yb's filled 4f levels too high, which narrows the gap of a compound of divalent Yb or closes it."], "caution": "The crystal's structure or ground state is in some doubt; see the notes after the results.", "structure": {"cell": {"a": 4.323, "c": 3.787}, "sites": [["Yb", "1a", 0, 0, 0], ["Ga", "2d", "1/3", "2/3", 0.5]], "relaxed_in": "r²SCAN", "starting_structure": "a calculated one from the Materials Project"}, "values": {"plasma_frequency_eV": 4.94, "rms_fermi_velocity_1e5_m_per_s": 5.44, "resistivity_times_mean_free_path_1e-16_ohm_m2": 11.3, "lowest_plasma_frequency_eV": 4.38, "highest_plasma_frequency_eV": 5.9, "resistivity_times_mean_free_path_along_best_axis_1e-16_ohm_m2": 8.17, "resistivity_times_mean_free_path_along_worst_axis_1e-16_ohm_m2": 13.9}, "ground_state": {"method": "r²SCAN", "program": "dft", "energy_above_hull_meV_per_atom": 37, "magnetic_order": "none"}, "notes_on_the_results": {"notes": ["The plasma frequency is 4.38 eV in the ab plane and 5.90 along c, with a root mean square of 4.94. On their own k-mesh, these sums have 0.65 states per eV and atom at the Fermi level.", "The resistivity times λ is 13.9 × 10⁻¹⁶ Ω m² in the ab plane and 8.17 along c, with a harmonic mean of 11.3.", "The remaining notes are on the crystal's structure and ground state.", "The crystal lies 37 meV per atom above another structure of this formula, a measured one (COD 4303251) in space group P6_3/mmc.", "Spin–orbit coupling takes the ground state's density of states at the Fermi level from 0.67 to 1.27 per eV per atom. So large a change may come from a sharp peak, and is then unreliable."]}, "run_times": {"this_property": ["r²SCAN single point with band energies, 3 runs (3 atoms, 891 k-points): from 7 s (bands at 112 k-points) to 10 s (bands at 320 k-points) on 4 vCPUs (AMD EPYC), summing to 25 s.", "BoltzTraP2, band interpolation and Boltzmann transport, 2 runs (3 atoms, 9 bands): 31 s (112 irreducible k-points) and 42 s (243 irreducible k-points) on 4 vCPUs (AMD EPYC).", "Together these used 6.5 vCPU-minutes."]}}